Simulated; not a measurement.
{"formula": "Ag5PtCl12", "space_group": "P-1", "property": "magnetic ordering temperature, exchange couplings and magnons", "method": {"name": "r²SCAN+rVV10 fit to collinear orders' energies, with a classical Monte Carlo", "program": "The DFT code and UppASD 6.0.2", "known_error": "Our tests had too few crystals with such spins to give its error."}, "notes": ["These values belong to the calculated collinear order, which may well not be the real one, and another order would have others.", "The couplings are from the energies of collinear orders, with the relaxed crystal held. 28 runs were made, in cells of up to 36 atoms. The k-meshes have 24 to 60 points.", "The model leaves out anisotropy, which can hold a collinear order against a small gain.", "The Curie–Weiss temperature is much rougher than an ordering temperature, and can have the wrong sign where couplings compete.", "A coupling's neighbours are the number of such pairs that an atom of its first site has, on average.", "With the same couplings, quantum spins S would have mean-field and Curie–Weiss temperatures (S + 1)/S times as large as these classical ones.", "An element's sites are numbered as they come in the structure.", "The values leave out spin–orbit coupling.", "The remaining notes are on the crystal's structure and ground state.", "Without a U, the gap in r²SCAN+rVV10 of a compound with moments on an open d shell can be several times too narrow.", "r²SCAN+rVV10 can choose the wrong magnetic order, or give one to a crystal that really has none."], "caution": "Some of these results are doubtful; see the notes after them.", "values": {"curie_temperature_K": null, "mean_field_temperature_K": null, "curie_weiss_temperature_K": 70, "model_keeps_the_order": false, "magnon_bandwidth_meV": null, "mean_spins_with_what_they_induce_μB": {"Ag1": 1.0, "Ag2": 1.0}, "chief_couplings": [{"pair": "Ag2–Ag2", "distance_Å": 3.64, "neighbours": 1, "J_meV": 12.5}, {"pair": "Ag2–Ag2", "distance_Å": 3.81, "neighbours": 1, "J_meV": -0.15}, {"pair": "Ag2–Ag2", "distance_Å": 3.87, "neighbours": 1, "J_meV": -0.1}, {"pair": "Ag2–Ag2", "distance_Å": 6.43, "neighbours": 4, "J_meV": 0.06}, {"pair": "Ag2–Ag2", "distance_Å": 7.31, "neighbours": 1, "J_meV": -4.5}, {"pair": "Ag1–Ag2", "distance_Å": 3.66, "neighbours": 2, "J_meV": 15.1}, {"pair": "Ag1–Ag2", "distance_Å": 7.3, "neighbours": 2, "J_meV": -5.5}]}, "structure": {"cell": {"a": 6.425, "b": 6.432, "c": 11.435, "alpha": 76.82, "beta": 86.9, "gamma": 63.15}, "sites": [["Ag", "1a", 0, 0, 0], ["Ag", "2i", 0.3371, 0.3291, 0.0045], ["Ag", "2i", 0.3165, 0.89, 0.4107], ["Pt", "1g", 0, 0.5, 0.5], ["Cl", "2i", 0.0726, 0.7153, 0.617], ["Cl", "2i", 0.0399, 0.3401, 0.8741], ["Cl", "2i", 0.301, 0.5085, 0.3791], ["Cl", "2i", 0.2726, 0.1354, 0.6165], ["Cl", "2i", 0.2977, -0.0127, 0.1423], ["Cl", "2i", 0.3641, 0.6776, 0.8676]], "relaxed_in": "r²SCAN+rVV10", "starting_structure": "a calculated one from the Alexandria database"}, "ground_state": {"method": "r²SCAN+rVV10", "program": "dft", "energy_above_hull_meV_per_atom": 12, "magnetic_order": "ferromagnetic", "kind_of_order_is_decided_in_this_method": false}, "notes_on_the_results": {"notes": ["They are fitted to E = −Σ J e·e over pairs of unit vectors, so a positive J favours parallel spins. There are 15 couplings, out to 11.1 Å, which take in those of longer bonds. Of the couplings, 7 are too small to tell from none, and taken as none. The fit misses the energies by 0.05 meV per spin, where those energies span 29 meV per spin. Divalent silver is like divalent copper, for which KCuF₃ came out over four times too warm, and it has hardly been tested here.", "All of one atom's couplings add up to: Ag1 +19.3, Ag2 +17.7 meV.", "Cooled in UppASD, the model ends in a spiral or canted state, 1.1 meV per spin below this order. That gain is 10.9% of the cooled state's energy. In that state the Ag1–Ag2 pairs at 3.66 Å that are parallel in this order have a mean cosine of +0.78, and the Ag1–Ag2 pairs at 7.30 Å that are parallel in this order have a mean cosine of −0.11.", "In a classical Monte Carlo (UppASD) the cooled state orders at 3.0 K, against 85 K in mean field. Since that state isn't the collinear order that was calculated, neither of its temperatures is given as a value. Its couplings of over a twentieth of the strongest join the spins only into chains. The Monte Carlo's figure then rests on what little holds the order together, and on the shape of the sample that was simulated, so it isn't given as a value. Whether and where the real crystal orders would also depend on quantum fluctuations and on the anisotropy, which is left out.", "The remaining notes are on the crystal's structure and ground state.", "The crystal's relaxation moved far from the starting structure.", "The crystal's strongest bonds, judged by their lengths, formed layers before its relaxation, and now form a three-dimensional network.", "The magnetic order is undecided, since the lowest states are too close to rank with confidence."]}, "run_times": {"this_property": ["r²SCAN+rVV10 single point, 28 runs (spin-polarised): from 20 s (18 atoms, 60 k-points) to 74 s (36 atoms, 30 k-points) on 16 vCPUs, summing to 18 min.", "UppASD, classical Heisenberg Monte Carlo temperature scan with the model's ground state (3 spins and 12 couplings per cell, supercells of some thousands of spins): 47 s on 16 vCPUs (AMD EPYC).", "Together these used 5.1 vCPU-hours."]}}